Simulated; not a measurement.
{"formula": "CrSbSe3", "space_group": "Pnma", "property": "dielectric response", "method": {"name": "r²SCAN+rVV10 finite displacements for the vibrations and the Born charges, by forces and Berry phases, and PBEsol+U (U = 2.8 eV on Cr) perturbation theory for the electronic permittivity, at 0 K, in its magnetic order", "program": "dft", "known_error": "In our tests on magnetic insulators, nearly all with a U, PBEsol's electronic permittivity on its own structures was typically 17% above the measured one (17 crystals, whose mean errors ran from 5 to 40%), and in CrN, where it stood in as it does here, both permittivities were about 35% above those of one measured film, but no tested crystal was made of layers or chains."}, "notes": ["The indices and the reflectance, at normal incidence, hold well below the gap and above the vibrations, and the polarisability is by Clausius and Mossotti's relation. A single permittivity is a mean over directions, and the single index and the reflectance follow from the mean electronic permittivity. The principal indices are listed lowest first, and the birefringence is their spread.", "Tensors have x along a and y in the plane of a and b, and a Born tensor is that of the atom at its site's listed position, with a row for each direction of the field. An element's sites are numbered in the structure's order.", "The listed frequencies are harmonic, at Γ and transverse, with each degenerate set given once. Stability away from Γ wasn't calculated.", "The values leave out spin–orbit coupling.", "The remaining notes are on the crystal's structure and ground state.", "Without a U, the gap in r²SCAN+rVV10 of a compound with moments on an open d shell can be several times too narrow.", "r²SCAN+rVV10 can choose the wrong magnetic order, or give one to a crystal that really has none."], "caution": "Some of these results are doubtful; see the notes after them.", "values": {"static_permittivity": 34.3, "electronic_permittivity": 16.2, "ionic_permittivity": 18.1, "refractive_index": 4.03, "principal_refractive_indices": [3.907, 4.016, 4.157], "birefringence": 0.25, "reflectance_below_the_gap": 0.363, "electronic_polarisability_Å3_per_formula_unit": 23.4, "static_permittivity_tensor": [[19.8, 0, 0], [0, 28.3, 0], [0, 0, 54.9]], "electronic_permittivity_tensor": [[15.3, 0, 0], [0, 17.3, 0], [0, 0, 16.1]], "born_charges_e": [{"site": "Cr", "mean": 2.11, "tensor": [[2.67, 0, 0.86], [0, 3.13, 0], [0.59, 0, 0.53]]}, {"site": "Sb", "mean": 4.06, "tensor": [[2.79, 0, 0], [0, 4.3, 0], [-0.17, 0, 5.08]]}, {"site": "Se1", "mean": -2.53, "tensor": [[-2.33, 0, -0.73], [0, -3.15, 0], [-0.01, 0, -2.09]]}, {"site": "Se2", "mean": -1.89, "tensor": [[-1.7, 0, -0.27], [0, -2.74, 0], [0.21, 0, -1.23]]}, {"site": "Se3", "mean": -1.76, "tensor": [[-1.43, 0, 0.12], [0, -1.54, 0], [0.45, 0, -2.3]]}], "infrared_active_frequencies_cm-1": [37, 43, 47, 77, 77, 108, 116, 133, 147, 159, 163, 163, 172, 176, 177, 220, 222, 241, 259, 261, 277, 280], "permittivity_that_each_adds": [0.5, 11.5, 0.07, 1.48, 0.3, 0.25, 0.23, 0.78, 0.0, 0.01, 0.01, 0.18, 0.76, 0.5, 0.07, 0.37, 0.0, 0.65, 0.25, 0.0, 0.13, 0.04], "other_optical_frequencies_cm-1": [35, 50, 55, 59, 64, 67, 73, 73, 89, 96, 98, 100, 131, 133, 142, 145, 146, 154, 163, 173, 174, 174, 181, 187, 189, 190, 216, 220, 235, 236, 239, 253, 255, 270, 277], "highest_polar_longitudinal_frequency_cm-1": 282}, "structure": {"cell": {"a": 9.248, "b": 3.802, "c": 13.365}, "sites": [["Cr", "4c", 0.1568, 0.25, 0.0442], ["Sb", "4c", 0.0295, 0.25, 0.6583], ["Se", "4c", 0.1729, 0.25, 0.4837], ["Se", "4c", 0.286, 0.25, 0.2128], ["Se", "4c", 0.4991, 0.25, 0.6076]], "relaxed_in": "r²SCAN+rVV10", "starting_structure": "a calculated one from the Materials Project"}, "ground_state": {"method": "r²SCAN+rVV10", "program": "dft", "energy_above_hull_meV_per_atom": 0, "magnetic_order": "ferromagnetic"}, "notes_on_the_results": {"notes": ["Perturbation theory here doesn't take r²SCAN with spin, so the electronic permittivity is PBEsol+U's, on the same structure. HSE06 gave no electronic permittivity. The response to a field didn't converge with the k-points of our usual mesh, and no finer one was run. So PBEsol stood in for HSE06, with a U of 2.8 eV on Cr. In our tests PBEsol+U's value was 8 to 34% above HSE06's in seven magnets, and 81% in one with a narrow gap, so it doesn't compare well with another crystal's in HSE06.", "Of the 18.1 that the ions add to the mean permittivity, 11.5 comes from the vibration at 43 cm⁻¹ (kinetic energy 47% Sb and 43% Se) and 1.48 from that at 77 cm⁻¹ (45% Sb, 45% Se and 11% Cr). The lowest vibration that adds 0.1 or more is at 37 cm⁻¹ (57% Se, 29% Sb and 14% Cr), and adds 0.50. The polar vibrations' mean frequency, weighted by what each adds and taken over inverse squares, is 51 cm⁻¹.", "The lowest optical vibration's kinetic energy is 55% Se, 34% Sb and 12% Cr, and the highest one's 71% Cr and 27% Se.", "With so narrow a gap the electronic permittivity can be far off.", "The structure's symmetry forbids piezoelectricity.", "For comparison, the crystal was relaxed again and calculated wholly in PBEsol, with a U of 2.8 eV on Cr, without dispersion forces. Its volume there is 2.1% smaller. That gives a mean electronic permittivity of 17.63 and a static one of 33.1, with the lowest vibration at 31 cm⁻¹. That relaxation, and any run in PBEsol with phonons or Berry phases, count in this record's times, but not in its values."]}, "run_times": {"this_property": ["r²SCAN+rVV10 finite-difference Γ-point phonons with their ground state (20 atoms, 48 k-points, spin-polarised): 18 min on 16 vCPUs (AMD EPYC).", "r²SCAN+rVV10 single point with Berry-phase polarisation, 21 runs (20 atoms, 120 k-points, spin-polarised): 4.7 to 11 min each on 16 vCPUs (AMD EPYC), summing to 2.7 h.", "HSE06 single point (20 atoms, 20 k-points, spin-polarised): 76 s on 16 vCPUs (AMD EPYC).", "HSE06 DFPT permittivity and Born charges with their ground state (20 atoms, 20 k-points, spin-polarised): 83 min on 32 vCPUs (AMD EPYC).", "PBEsol+U single point, 7 runs (20 atoms, spin-polarised): from 17 s to 91 s (both of those: 12 k-points, light settings) on 4 vCPUs, summing to 3.9 min.", "PBEsol+U single point, 2 runs (20 atoms, spin-polarised): 18 s (84 k-points) and 21 s (96 k-points) on 16 vCPUs (AMD EPYC).", "PBEsol+U search for the lowest filling of the orbitals (20 atoms, 6 k-points, spin-polarised, light settings): 24 s on 4 vCPUs (AMD EPYC).", "PBEsol+U single point with band energies, 5 runs (20 atoms, 84 k-points, spin-polarised): from 24 s (bands at 22 k-points) to 49 s (bands at 75 k-points) on 16 vCPUs (AMD EPYC), summing to 2.9 min.", "PBEsol+U DFPT permittivity and Born charges with their ground state (20 atoms, 84 k-points, spin-polarised): 50 min on 32 vCPUs (Intel Xeon).", "PBEsol+U relaxation, 2 runs (20 atoms, spin-polarised): 21 s (84 k-points, 2 steps) and 43 s (48 k-points, 9 steps) on 16 vCPUs (AMD EPYC).", "PBEsol+U DFPT Γ-point phonons, permittivity and Born charges with their ground state (20 atoms, 84 k-points, spin-polarised): 68 min on 32 vCPUs (Intel Xeon).", "Together these used 156 vCPU-hours."]}}